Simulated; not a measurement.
{"formula": "Sc2O2S", "space_group": "P6_3/mmc", "property": "spin–orbit splittings at the band edges", "method": {"name": "r²SCAN with spin–orbit coupling", "program": "dft", "known_error": "In our tests on 11 semiconductors with no atom heavier than tellurium, r²SCAN's split-off energies were typically 5% under the measured ones (in Carrier and Wei, arXiv:cond-mat/0403409), while its gaps are usually too narrow, and its spin splittings have had only one test against measurement (Sakano et al., arXiv:1205.3005)."}, "notes": ["The bands, and so the gap, were made self-consistent with spin–orbit coupling, with no atom moved.", "The crystal has an inversion, which with time reversal keeps every level twofold, so no band's spins are split.", "The remaining notes are on the crystal's structure and ground state.", "The gap in r²SCAN is typically 20 to 30% too narrow, by our tests."], "structure": {"cell": {"a": 3.528, "c": 12.544}, "sites": [["Sc", "4f", "1/3", "2/3", 0.1066], ["O", "4f", "1/3", "2/3", 0.5652], ["S", "2b", 0, 0, 0.25]], "relaxed_in": "r²SCAN", "starting_structure": "a measured one from the Crystallography Open Database"}, "values": {"r²SCAN_gap_without_the_coupling_eV": 2.36, "r²SCAN_gap_with_the_coupling_eV": 2.33, "valence_top_at": "Γ", "conduction_bottom_at": "K", "valence_spin_splitting_meV": 0, "valence_spin_splitting_coefficient_α_eV_Å": 0, "conduction_spin_splitting_meV": 0, "conduction_spin_splitting_coefficient_α_eV_Å": 0}, "ground_state": {"method": "r²SCAN", "program": "dft", "energy_above_hull_meV_per_atom": 0, "magnetic_order": "none"}, "notes_on_the_results": {"notes": ["Without the coupling, neither edge is a threefold level that lies clear of the other bands, so no split-off energy is given."]}, "run_times": {"this_property": ["r²SCAN+SOC single point with band energies (10 atoms, 98 k-points, with a search for the band edges): 15 s on 16 vCPUs (AMD EPYC)."]}}